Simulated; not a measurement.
{"formula": "AgRhF5", "space_group": "C2/c", "property": "relaxed structure and formation energy", "method": {"name": "r²SCAN", "program": "dft", "known_error": "On oxides and halides in our tests, it missed measured formation enthalpies by 0.07 eV per atom and volumes by 1% on average. Its competing phases and elements may have used one too. Put on one zero, their energies agreed within 0.13 meV per atom in nine of ten, but about one magnetic run in fifty ended in another state."}, "notes": ["A learned potential took the relaxation's first steps, and DFT finished it. No distortion of lower symmetry was looked for, except any that an order of spins or orbitals brings, so the crystal may be unstable against one.", "The hull is built from a list of measured and predicted phases of these elements, in the same method. Most of those were relaxed by a learned potential and then loosely by DFT, which in a few left the potential's cell as it was.", "In our tests the cohesive energies of 22 transition metals missed by 0.4 eV per atom on average, and a compound carries its elements' errors in proportion.", "A label such as F1 counts that element's sites, in the structure's order.", "The formation energy is relative to fcc Ag, fcc Rh and F₂ molecules.", "The calculation leaves out spin–orbit coupling, which is strong on Rh, and can change or remove the moments, and with them the order and any gap.", "r²SCAN can choose the wrong magnetic order, or give one to a crystal that really has none."], "caution": "Some of these results are doubtful; see the notes after them.", "values": {"formation_energy_eV_per_atom": -1.595, "energy_above_hull_meV_per_atom": 15, "cohesive_energy_eV_per_atom": 3.41, "band_gap_eV": 0.12, "gap_is_direct": false, "least_direct_gap_eV": 0.22, "density_g_per_cm3": 5.03, "volume_Å3_per_atom": 14.42, "magnetic_order": "ferromagnetic", "kind_of_order_is_decided_in_this_method": false, "net_moment_μB_per_formula_unit": 1.0, "dimensions_of_bonding": 3, "is_polar": false, "nearest_neighbours_Å": {"Rh–F": 1.9, "Ag–F": 2.24}, "neighbours": {"Ag": "7 F at 2.24 to 2.68 Å", "Rh": "6 F (2 at 1.90, 2 at 1.91 and 2 at 1.98 Å) [RhF₆ octahedron, angles 82 to 98°]", "F1": "2 Rh at 1.98 Å (141° apart) and 1 Ag at 2.51 Å", "F2": "1 Rh at 1.91 Å and 2 Ag at 2.35 and 2.68 Å", "F3": "1 Rh at 1.90 Å and 1 Ag at 2.24 Å (Rh–F–Ag 153°)"}, "shortest_distances_of_other_pairs_Å": {"Ag–Rh": 3.69, "Rh–Rh": 3.74, "Ag–Ag": 3.76}, "lowest_mixture_of_other_formulas": [{"formula": "Ag2RhF6", "space_group": "P4_2/mnm", "share_of_atoms": 0.429, "formation_energy_eV_per_atom": -1.543, "structure_is_from": "OQMD"}, {"formula": "AgRhF6", "space_group": "R-3", "share_of_atoms": 0.381, "formation_energy_eV_per_atom": -1.585, "structure_is_from": "Alexandria"}, {"formula": "RhF3", "space_group": "R-3c", "share_of_atoms": 0.191, "formation_energy_eV_per_atom": -1.811, "structure_is_from": "the Materials Project"}], "energy_above_that_mixture_meV_per_atom": 15}, "structure": {"cell": {"a": 8.674, "b": 6.708, "c": 7.483, "beta": 112.02}, "sites": [["Ag", "4e", 0, 0.4733, 0.25], ["Rh", "4a", 0, 0, 0], ["F", "4e", 0, 0.0986, 0.25], ["F", "8f", 0.0654, 0.2689, 0.979], ["F", "8f", 0.2249, 0.0834, 0.6255]], "relaxed_in": "r²SCAN", "before_relaxation": {"source": "a calculated one from the Alexandria database", "space_group": "C2/c", "cell": {"a": 8.835, "b": 6.853, "c": 7.644, "beta": 112.14}, "sites": [["Ag", "4e", 0, 0.4763, 0.25], ["Rh", "4a", 0, 0, 0], ["F", "4e", 0, 0.0933, 0.25], ["F", "8f", 0.059, 0.2724, 0.9821], ["F", "8f", 0.227, 0.0772, 0.6234]]}}, "notes_on_the_results": {"notes": ["Through its 7 F, Ag shares edges with 2 Ag and 2 Rh, and corners with 4 Rh. Through its 6 F, Rh shares edges with 2 Ag, and corners with 4 Ag and 2 Rh (Rh–F–Rh 141°).", "Another structure of this formula, one built by analogy with a form of AgCoF₅, in space group C2/c too but with its atoms arranged differently, lies 8 meV per atom below the crystal. That structure has a formation energy of −1.603 eV per atom and 13.9 Å³ per atom, and is listed with 14 atoms in its primitive cell. On its own mesh of k-points, that structure's gap is zero in r²SCAN (a full calculation may find another magnetic order, and a gap that differs by about 1 eV).", "The magnetic order is undecided, since the lowest states are too close to rank with confidence.", "The gap depends on the order: in r²SCAN and on the same k-points, another state, with opposed spins and no net moment, has a gap that is 0.17 eV wider.", "The band gap is indirect, from a point near k = (0.18, 0.49, −0.36) to a point near k = (0.73, 0, 0.08). Both edges of the gap belong to the minority spin. The least direct gap within one spin lies at the zone-boundary point k = (1, 0, 0). Here k is in the reciprocal axes of the conventional cell.", "Without a U, the gap in r²SCAN of a compound with moments on an open d shell can be several times too narrow."]}, "run_times": {"relaxation_and_ground_state": ["The learned potential PET-MAD, first guess at the structure, which DFT may not use (14 atoms): 15 s on 4 vCPUs (AMD EPYC).", "r²SCAN single point, 2 runs (14 atoms): 13 s (128 k-points, light settings) and 17 s (48 k-points, spin-polarised) on 4 vCPUs (AMD EPYC).", "r²SCAN single point, 12 runs (spin-polarised): from 8 s (14 atoms, 128 k-points, light settings) to 39 s (28 atoms, 96 k-points) on 16 vCPUs, summing to 3.7 min.", "r²SCAN relaxation (14 atoms, 196 k-points, spin-polarised, 8 steps): 34 s on 16 vCPUs (AMD EPYC).", "r²SCAN single point with band energies, 3 runs (14 atoms, 192 k-points, spin-polarised): from 15 s (bands at 34 k-points) to 24 s (bands at 76 k-points) on 16 vCPUs (AMD EPYC), summing to 60 s.", "Together these used 87 vCPU-minutes."]}}